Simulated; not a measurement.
{"formula": "BaWN3", "space_group": "P1", "property": "refractive index and optical absorption", "method": {"name": "r²SCAN by independent particles, moved to HSE06's gap, without excitons, local fields, phonons or spin–orbit coupling", "program": "dft", "known_error": "In our tests on 54 crystals with direct gaps over 1.2 eV, it missed the refractive index measured below the gap by 3% on average, while Abbe numbers were about a quarter too high, and absorption near the edge was often only half the measured."}, "notes": ["If p, d or f levels of W form a band edge, spin–orbit coupling mixes them, which can shrink the spread between polarisations.", "The onsets share the error of HSE06's gap. In our tests on 150 semiconductors to which it gave 1 to 4 eV, HSE06 missed the measured gap by 0.3 eV on average, and was up to about 1 eV too narrow in ionic ones.", "Coordinates of k are in the reciprocal axes of the conventional cell.", "The remaining notes are on the crystal's structure and ground state.", "The gap in r²SCAN is typically 20 to 30% too narrow, by our tests.", "With spin–orbit coupling a gap in r²SCAN is usually too narrow, so it needn't be nearer the real one than the gap without."], "caution": "Some of these results are doubtful; see the notes after them.", "values": {"refractive_index_at_long_wavelengths": 2.52, "electronic_permittivity": 6.35, "refractive_index_at_589_nm": 2.91, "refractive_index_at_589_nm_by_polarisation": {"at 28° from b": 2.41, "at 20° from a": 2.6, "at 21° from c": 3.57}, "birefringence_at_long_wavelengths": 0.584, "birefringence_at_589_nm": 1.165, "abbe_number": null, "onset_of_direct_absorption_at_1_per_μm_eV": 2.47, "onset_above_band_gap_eV": 0.13, "onset_of_direct_absorption_at_10_per_μm_eV": 2.52, "direct_absorption_at_589_nm_per_μm": 0, "efficiency_of_an_ideal_solar_cell_0.5_μm_thick_by_direct_absorption_percent": 12.3}, "structure": {"cell": {"a": 5.654, "b": 6.469, "c": 6.652, "alpha": 61.06, "beta": 67.77, "gamma": 68.44}, "sites": [["Ba", "1a", 0, 0, 0], ["Ba", "1a", 0.3891, 0.6183, 0.5588], ["W", "1a", 0.3105, 0.2619, 0.2344], ["W", "1a", 0.7438, 0.0398, 0.5669], ["N", "1a", 0.0732, 0.098, 0.5161], ["N", "1a", 0.1754, 0.5461, 0.0348], ["N", "1a", 0.4619, 0.0434, 0.0788], ["N", "1a", 0.5478, 0.0792, 0.8487], ["N", "1a", 0.5794, 0.2886, 0.3204], ["N", "1a", 0.8224, 0.7574, 0.5423]], "relaxed_in": "r²SCAN", "starting_structure": "a calculated one from the Alexandria database"}, "ground_state": {"method": "r²SCAN", "program": "dft", "energy_above_hull_meV_per_atom": 85, "magnetic_order": "none"}, "notes_on_the_results": {"notes": ["Every transition is moved up by 0.62 eV, which makes the least direct gap 2.47 eV, as in HSE06. The band gap in HSE06 is 2.34 eV, and without phonons nothing is absorbed between the two.", "The transition across r²SCAN's least direct gap, at a point near k = (0.13, −0.04, 0.46), is allowed: its Kane energy 2|p|²/m is 1.19 eV, as a mean over polarisations.", "Some polarisation reaches 1 per μm at 2.47 eV, and at 2.83 eV all of them do, a spread of 0.36 eV. The first polarisation lies at 8° from c and the last nearly perpendicular to the ac plane, 86° apart.", "Up to 9 eV, the mean ε₂, smoothed by 0.1 eV, has peaks of 7.4 at 2.8 eV and 5.7 at 5.8 eV.", "The mean index rises by 0.9800 from 656 to 486 nm, for an Abbe number of 1.9, which doesn't count, since the crystal absorbs at or near those wavelengths.", "Sunlight (AM1.5G) offers 8.4 mA/cm² above the band gap of 2.34 eV, of which a film 500 nm thick on a mirror, with no reflection at its front, absorbs 6.6 by direct transitions. With only the radiative loss of a perfect absorber with that gap, a film's efficiency would be 12.3%.", "Spin–orbit coupling, which is left out, narrows the least direct gap by 0.14 eV, and may move the onsets by as much.", "The remaining notes are on the crystal's structure and ground state.", "Another structure of this formula, one from the Materials Project in space group P2_1/c, lies 48 meV per atom below the crystal."]}, "run_times": {"this_property": ["HSE06 single point with band energies (10 atoms, 60 k-points, bands at 8 k-points): 30 s on 16 vCPUs (Intel Xeon).", "r²SCAN single point with independent-particle optics (10 atoms, 100 k-points, 97 bands, k·p interpolation between the k-points): 1.9 min on 4 vCPUs (Intel Xeon).", "r²SCAN single point with independent-particle optics (10 atoms, 100 k-points, 1 k-point for the optics, 37 empty bands): 56 s on 4 vCPUs (Intel Xeon).", "Together these used 19 vCPU-minutes."]}}